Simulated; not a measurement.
{"film": "amorphous In–Zn oxide (In:Zn = 1:2)", "defect": "two H in an oxygen vacancy", "method": "Plane-wave PAW DFT in VASP 6.6.1, with the potentials In_d, Ga_d_GW, Zn, O and H, at 450 eV, in a periodic amorphous cell of about 72 metal atoms, made self-consistent at the one k-point (¼, ¼, ¼). Each run begins with a rough one in PBEsol, which in a charged cell gives a BRMIX warning, as it starts from neutral atoms. Every run is a single point at a structure that r²SCAN relaxed in our DFT code, in a cell that a learned potential had quenched. A defect's structure is a minimum from a search about one site. It needn't be the lowest there, nor its charge the stable one. The cell has one defect for about 100 O, and a uniform background cancels any charge. Its O are matched to the perfect film's by the least movement, which also names any vacant site, and a distance from the defect is from the nearest of that site and its H. r²SCAN and LAK are meta-GGAs, and HSE06 is a screened hybrid. A shift is a core electron's binding energy, as XPS sees it, less its element's mean in the perfect cell. An initial-state shift has no hole, and is that of the depth of r²SCAN's 1s level, for the metals too. A shift with the hole comes from the cost in total energy of taking an electron from one atom's O 1s, In 3d, Ga 2p or Zn 2p shell and out of the cell, while the valence electrons relax, without spin, and the atoms and the other core electrons are held. That cost less the 1s level's depth is set against its mean over eight O, or two atoms of that metal, drawn at random from the perfect cell, and the difference is added to the initial-state shift. A defect's cell is aligned with the perfect one on the levels of the half of the atoms that lie furthest from the defect. The atoms described are any hydroxyl's O, the nearest metal to any H on metal and, where electrons are trapped, the nearby metal or pair of metals whose spheres gain most s electrons in r²SCAN. Beside an H, those must also match the metals that hold the electrons in our DFT code. If that leaves no O or no metal, the most changed one is added, which is that within 4 Å whose 1s level the defect moves most, up or down. In, Ga and Zn count as bonded to O within 2.65, 2.35 and 2.5 Å, and to H within 2.45, 2.2 and 2.25, and H to O within 1.3.", "film's_making": "The film is modelled by 7 cubic, periodic and stoichiometric cells of 156 atoms, with no surface and no hydrogen of their own. A learned potential cooled each from a melt, at 10 K/ps from 1,900 to 700 K, at no pressure. 1 more of this film's cells was dropped for beginning to crystallise. r²SCAN relaxed the cells to zero pressure, though a cube keeps a shear stress of about 1 GPa, and aged them: it put a vacancy (neutral, and +2) or a proton at each O, or a hydride beside each metal atom, relaxed, undid that and relaxed again, and kept any form that was over 0.04 eV lower with no O–O or metal–metal bond. A wider search can still find lower ones. A sputtered or ALD film isn't made so, and its structure may differ.", "known_errors": "An initial-state shift can have the wrong sign beside a defect: in our first 450 or so defects, r²SCAN's hole added 0.4 to 1.0 eV at a hydroxyl, and took 0.3 to 1.0 eV from a metal with trapped electrons, 0.2 ± 0.1 from a hydride's metal and 0.1 ± 0.2 from an O beside a vacancy. Beside a charged defect that was alone, with no free carriers, the shifts would be roughly 0.2 eV higher for each positive charge and lower for each negative one, which can be 100% of them, and that isn't added. The few drawn atoms leave the zero of the shifts with a hole unsure by about 0.04 eV, or 8% of a shift of 0.5 eV. In five defects' cells, a cutoff of 600 eV or four k-points moved r²SCAN's shifts by at most 0.01 eV, or 2% of their mean size. Between gases, such shifts were within about 5% of those of PySCF with all electrons, though each metal had only two or three gases. No larger cell was tried, and no second code has repeated a film.", "lab_check": "Against hydroxyls' measured O 1s shifts in eight crystalline hydroxides and oxyhydroxides, r²SCAN's were 14% (0.16 eV) off on average, mostly too small, which passes our bar of 25%. LAK's and HSE06's were 12% off. In amorphous InGaZnO₄, ZnGa₂O₄ and ZnAl₂O₄, seven separations of O 1s from a metal's line, less the same in that metal's own oxide, were 92% (0.23 eV) off in r²SCAN, which misses that bar, though the sources themselves scatter by 0.1 to 0.3 eV. The shifts of metal–metal bonds in GaSe and InSe had the right sign and were 33% too small, but are too few for a test. No shift at a vacancy or a hydride was checked.", "series": "XPS shifts: pairs of H in oxygen vacancies in amorphous In–Zn oxide (In:Zn = 1:2)", "cell": {"name": "cell 1, site 154", "atoms_with_no_defect": "In24 Zn48 O84", "side_Å": 12.46, "film's_density_g/cm³": 6.17}, "charge": "0", "hydrogen_is": "two H on metals", "metals_about_the_vacant_site_in_the_perfect_film": "In2Zn2", "atoms_within_4_Å_of_the_defect_or_described_below,_by_their_numbers_in_this_cell,_xyz_in_Å": "the vacant site: 1.48 0.24 -1.43; H 155: 0.00 0.00 0.00; H 156: 1.70 0.47 -1.70; Zn 65: -0.11 0.29 1.68; Zn 45: -1.61 -0.27 -0.54; Zn 66: 2.91 -0.81 -1.97; In 14: 0.54 1.35 -2.98; In 4: 2.81 1.55 -0.18; O 92: -1.13 1.36 -1.75; Zn 38: 0.45 -2.40 -0.48; O 114: 2.34 -1.97 -0.57; O 126: 0.33 -2.05 1.49; O 100: -2.16 -0.56 1.46; O 95: 2.17 0.48 1.54; O 85: 4.35 0.15 -1.06; O 129: -0.70 2.23 1.47; O 113: -1.22 -2.10 -1.36; O 139: 3.19 2.82 -2.07; O 99: 2.06 1.17 -4.44; Zn 24: -0.74 2.81 -0.42; O 72: 3.15 -1.28 -3.81; O 84: 1.36 3.09 -0.02; O 115: -0.30 -0.28 -4.17; In 15: 2.40 -1.71 1.55; Zn 33: 1.56 -0.67 -4.91; O 125: 0.42 3.43 -3.13; In 16: -1.63 -2.64 1.85; Zn 48: 3.49 2.53 -4.08; O 104: -3.44 -0.09 -1.35; O 137: -0.13 0.46 3.74; Zn 54: -1.00 -1.91 -3.31; In 1: 1.68 4.46 -1.71", "atoms": [{"line": "O 1s of atom 126", "is": "the most changed O within 4 Å", "neighbours_(and_how_many_O_each_metal_has)": "Zn at 2.00 Å (4 O), In at 2.08 Å (5 O), In at 2.10 Å (6 O), Zn at 2.39 Å (5 O)", "from_the_defect_Å": 2.55, "in_the_perfect_film": "Zn at 2.02 Å (5 O), Zn at 2.05 Å (4 O), In at 2.14 Å (5 O), In at 2.14 Å (6 O)", "moved_from_there_Å": 0.49, "initial-state_shift_in_r²SCAN_eV": -0.44, "of_which_the_change_from_the_perfect_film_eV": -0.59, "shift_with_the_hole_eV": {"r²SCAN": -0.4, "LAK": -0.41, "HSE06": -0.41}}, {"line": "Zn 2p of atom 65", "is": "the nearest metal to an H on metal", "neighbours": "O at 2.04, 2.07, 2.23, 2.29 and 2.39 Å; H at 1.71 Å; nearest metal Zn at 2.74 Å", "from_the_defect_Å": 1.71, "in_the_perfect_film": "O at 1.96, 2.02, 2.03, 2.20 and 2.32 Å; nearest metal Zn at 3.13 Å", "moved_from_there_Å": 0.19, "initial-state_shift_in_r²SCAN_eV": -0.12, "of_which_the_change_from_the_perfect_film_eV": -0.09, "shift_with_the_hole_eV": {"r²SCAN": -0.22, "LAK": -0.24, "HSE06": -0.29}}, {"line": "Zn 2p of atom 66", "is": "the nearest metal to an H on metal", "neighbours": "O at 1.91, 1.92 and 1.96 Å; H at 1.78 Å; nearest metal In at 2.97 Å", "from_the_defect_Å": 1.78, "in_the_perfect_film": "O at 1.91, 1.94, 1.96 and 2.02 Å; nearest metal Zn at 2.80 Å", "moved_from_there_Å": 0.17, "initial-state_shift_in_r²SCAN_eV": 0.55, "of_which_the_change_from_the_perfect_film_eV": 0.59, "shift_with_the_hole_eV": {"r²SCAN": 0.31, "LAK": 0.25, "HSE06": 0.31}}], "other_atoms_within_4_Å": {"columns": "the atom (and its neighbours), its distance from the defect in Å, its initial-state shift in r²SCAN, and the change in that from the perfect film, in eV", "rows": ["Zn 45 (4 O and 1 H, was 4 O) 1.72 -0.16 -0.14", "In 14 (4 O and 1 H, was 5 O) 1.93 0.12 0.42", "In 4 (5 O and 1 H, was 6 O) 2.17 0.35 0.48", "O 92 (In2Zn2) 2.49 -0.14 -0.08", "Zn 38 (4 O) 2.49 -0.15 -0.32", "O 114 (InZn3) 2.52 0.02 0.20", "O 100 (InZn3) 2.66 -0.34 -0.30", "O 95 (In2Zn2) 2.70 0.19 0.12", "O 85 (InZn3) 2.75 0.28 0.20", "O 129 (InZn3) 2.77 -0.13 -0.22", "O 113 (Zn4) 2.78 0.19 -0.20", "O 139 (In3Zn) 2.80 -0.01 0.07", "O 99 (InZn3) 2.85 -0.17 0.11", "Zn 24 (5 O) 2.94 0.01 0.02", "O 72 (InZn3) 3.10 0.58 0.04", "O 84 (In3Zn) 3.13 0.08 0.13", "O 115 (InZn3) 3.26 0.14 0.04", "In 15 (6 O) 3.33 -0.18 -0.13", "Zn 33 (4 O) 3.41 0.19 0.04", "O 125 (In2Zn) 3.52 -0.43 -0.09", "In 16 (5 O) 3.61 -0.05 -0.20", "Zn 48 (5 O) 3.62 0.01 0.12", "O 104 (InZn3) 3.69 0.10 0.01", "O 137 (Zn4) 3.77 0.45 0.01", "Zn 54 (4 O) 3.78 0.00 -0.04", "In 1 (6 O) 3.98 0.14 0.03"]}, "initial-state_shifts_in_r²SCAN_of_the_cell's_83_O": {"mean_change_from_the_perfect_film_of_the_16_within_4_Å_eV": -0.03, "greatest_eV": {"here": 0.59, "at_the_same_sites_in_the_perfect_film": 0.64}, "number_over_+0.8_eV": {"here": 0, "at_the_same_sites_in_the_perfect_film": 0}}, "mean_seconds_for_one_hole_on_16_vCPUs,_with_the_last_two_starting_from_r²SCAN's_orbitals": {"the start in PBEsol": 175, "r²SCAN": 305, "LAK": 479, "HSE06": 1815}, "run_times": ["r²SCAN ground state, with core levels and field gradients, in VASP, 2 runs (156 to 157 atoms): 585 to 619 s each on 16 vCPUs (AMD EPYC, Intel Xeon).", "single points with a core hole in r²SCAN, then LAK, then HSE06, in VASP, 3 runs (157 atoms): 2,209 to 3,359 s each on 16 vCPUs (Intel Xeon).", "LAK ground state, with core levels and field gradients, in VASP (157 atoms): 660 s on 16 vCPUs (AMD EPYC).", "HSE06 ground state, with core levels and field gradients, in VASP (157 atoms): 2,434 s on 16 vCPUs (AMD EPYC)."]}